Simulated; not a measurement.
{"series": "Monolayers of α-In₂Se₃'s type, with Se–Al–X–Ga–Se from the bottom", "what_changes": "the element X", "about": "These values are gathered from the members' own records, and the series may have further members that aren't given here. A pair of members is compared in the methods that have both. The methods disagree on it if two put it in opposite orders, each by more than any stated margin, and it's otherwise too close to tell if one is within that margin. Signs are counted likewise. A percentage is null where the mean size is within the margin. Agreement between methods doesn't show that they're right.", "quantities": [{"quantity": "the size of the polarisation, in pC/m", "methods_and_checks": ["Plane-wave PAW DFT in VASP, for free-standing layers with static nuclei, each in its method's own structure. Any values in HSE06 or the RPA are instead single points on the r²SCAN+rVV10 structures. Each layer's type of structure is assumed, and it may never have been made in that form. The cell is hexagonal, with 5 atoms. In the polar form the planes are stacked as AbBcA from the bottom, so that the lower metal is fourfold and the upper one sixfold, and reversal swaps those. The polar shift is the middle anion's height over the metals' mean. A metal counts as sixfold if its second distance to that anion is under 1.38 times its first, unless both metals' are over 1.3 times and they have slid over 0.3 of the lattice constant from the stacking AbCaB. The barrier is the top of the path over the polar form, with that form's lattice held. Polarisations, energies and gaps weren't checked against measurements. r²SCAN+rVV10's polar displacements are 21% off those measured in bulk crystals."], "members": [{"member": "AlGaSSe₂ (Se–Al–S–Ga–Se from the bottom)", "note": "In r²SCAN+rVV10 and r²SCAN it's unstable, and is left out. In r²SCAN+rVV10, r²SCAN, PBEsol and LDA another form lies lower. In LDA its energies are single points with 18×18 k-points, which is finer than in most cases.", "PBEsol": 11.89, "LDA": 12.2}, {"member": "AlGaSe₃ (Se–Al–Se–Ga–Se from the bottom)", "note": "In r²SCAN+rVV10, r²SCAN, PBEsol and LDA another form lies lower. Its two polarities differ, and r²SCAN+rVV10's barrier back is 339 meV. In PBEsol and LDA its energies are single points with 18×18 k-points, which is finer than in most cases.", "r²SCAN+rVV10": 12.59, "r²SCAN": 12.43, "PBEsol": 11.46, "LDA": 11.7, "HSE06": 12.7}], "agreement": {"margin": 0.1, "all methods": {"on_each_member's_sign": {"agree": 2, "disagree": 0}, "on_each_pair's_order": {"agree": 1, "disagree": 0}}, "LDA against PBEsol": {"on_each_member's_sign": {"agree": 2, "disagree": 0}, "on_each_pair's_order": {"agree": 1, "disagree": 0}, "mean_difference": 0.275, "mean_absolute_difference_as_percent_of_the_mean_size": 2.4, "mean_absolute_difference_in_changes_between_members_as_percent_of_their_mean_size": 16.3}}}, {"quantity": "the barrier to uniform reversal with the lattice held, in meV per cell", "methods_and_checks": ["Plane-wave PAW DFT in VASP, for free-standing layers with static nuclei, each in its method's own structure. Any values in HSE06 or the RPA are instead single points on the r²SCAN+rVV10 structures. Each layer's type of structure is assumed, and it may never have been made in that form. The cell is hexagonal, with 5 atoms. In the polar form the planes are stacked as AbBcA from the bottom, so that the lower metal is fourfold and the upper one sixfold, and reversal swaps those. The polar shift is the middle anion's height over the metals' mean. A metal counts as sixfold if its second distance to that anion is under 1.38 times its first, unless both metals' are over 1.3 times and they have slid over 0.3 of the lattice constant from the stacking AbCaB. The barrier is the top of the path over the polar form, with that form's lattice held. Polarisations, energies and gaps weren't checked against measurements. r²SCAN+rVV10's polar displacements are 21% off those measured in bulk crystals."], "members": [{"member": "AlGaSSe₂ (Se–Al–S–Ga–Se from the bottom)", "note": "In r²SCAN+rVV10 and r²SCAN it's unstable, and is left out. In r²SCAN+rVV10, r²SCAN, PBEsol and LDA another form lies lower. In LDA its energies are single points with 18×18 k-points, which is finer than in most cases.", "PBEsol": 11.83, "LDA": 19.5}, {"member": "AlGaSe₃ (Se–Al–Se–Ga–Se from the bottom)", "note": "In r²SCAN+rVV10, r²SCAN, PBEsol and LDA another form lies lower. Its two polarities differ, and r²SCAN+rVV10's barrier back is 339 meV. In PBEsol and LDA its energies are single points with 18×18 k-points, which is finer than in most cases.", "r²SCAN+rVV10": 8.23, "r²SCAN": 3.66, "PBEsol": 7.46, "LDA": 6.71, "HSE06": 0.81}], "agreement": {"margin": 0.5, "all methods": {"on_each_member's_sign": {"agree": 2, "disagree": 0}, "on_each_pair's_order": {"agree": 1, "disagree": 0}}, "LDA against PBEsol": {"on_each_member's_sign": {"agree": 2, "disagree": 0}, "on_each_pair's_order": {"agree": 1, "disagree": 0}, "mean_difference": 3.46, "mean_absolute_difference_as_percent_of_the_mean_size": 43.6, "mean_absolute_difference_in_changes_between_members_as_percent_of_their_mean_size": 192.7}}}, {"quantity": "the energy with sixfold metals and the middle anion centred (AbCaB) over the polar form's, on that form's lattice, in meV per cell", "methods_and_checks": ["Plane-wave PAW DFT in VASP, for free-standing layers with static nuclei, each in its method's own structure. Any values in HSE06 or the RPA are instead single points on the r²SCAN+rVV10 structures. Each layer's type of structure is assumed, and it may never have been made in that form. The cell is hexagonal, with 5 atoms. In the polar form the planes are stacked as AbBcA from the bottom, so that the lower metal is fourfold and the upper one sixfold, and reversal swaps those. The polar shift is the middle anion's height over the metals' mean. A metal counts as sixfold if its second distance to that anion is under 1.38 times its first, unless both metals' are over 1.3 times and they have slid over 0.3 of the lattice constant from the stacking AbCaB. The barrier is the top of the path over the polar form, with that form's lattice held. Polarisations, energies and gaps weren't checked against measurements. r²SCAN+rVV10's polar displacements are 21% off those measured in bulk crystals."], "members": [{"member": "AlGaSSe₂ (Se–Al–S–Ga–Se from the bottom)", "note": "In r²SCAN+rVV10 and r²SCAN it's unstable, and is left out. In r²SCAN+rVV10, r²SCAN, PBEsol and LDA another form lies lower. In LDA its energies are single points with 18×18 k-points, which is finer than in most cases.", "PBEsol": 223.23, "LDA": 201.73}, {"member": "AlGaSe₃ (Se–Al–Se–Ga–Se from the bottom)", "note": "In r²SCAN+rVV10, r²SCAN, PBEsol and LDA another form lies lower. Its two polarities differ, and r²SCAN+rVV10's barrier back is 339 meV. In PBEsol and LDA its energies are single points with 18×18 k-points, which is finer than in most cases.", "r²SCAN+rVV10": 224.32, "r²SCAN": 273.29, "PBEsol": 51.74, "LDA": 38.94, "HSE06": 235.38}], "agreement": {"margin": 0.5, "all methods": {"on_each_member's_sign": {"agree": 2, "disagree": 0}, "on_each_pair's_order": {"agree": 1, "disagree": 0}}, "LDA against PBEsol": {"on_each_member's_sign": {"agree": 2, "disagree": 0}, "on_each_pair's_order": {"agree": 1, "disagree": 0}, "mean_difference": -17.2, "mean_absolute_difference_as_percent_of_the_mean_size": 12.5, "mean_absolute_difference_in_changes_between_members_as_percent_of_their_mean_size": 5.1}}}, {"quantity": "the polar shift, in Å", "methods_and_checks": ["Plane-wave PAW DFT in VASP, for free-standing layers with static nuclei, each in its method's own structure. Any values in HSE06 or the RPA are instead single points on the r²SCAN+rVV10 structures. Each layer's type of structure is assumed, and it may never have been made in that form. The cell is hexagonal, with 5 atoms. In the polar form the planes are stacked as AbBcA from the bottom, so that the lower metal is fourfold and the upper one sixfold, and reversal swaps those. The polar shift is the middle anion's height over the metals' mean. A metal counts as sixfold if its second distance to that anion is under 1.38 times its first, unless both metals' are over 1.3 times and they have slid over 0.3 of the lattice constant from the stacking AbCaB. The barrier is the top of the path over the polar form, with that form's lattice held. Polarisations, energies and gaps weren't checked against measurements. r²SCAN+rVV10's polar displacements are 21% off those measured in bulk crystals."], "members": [{"member": "AlGaSSe₂ (Se–Al–S–Ga–Se from the bottom)", "note": "In r²SCAN+rVV10 and r²SCAN it's unstable, and is left out. In r²SCAN+rVV10, r²SCAN, PBEsol and LDA another form lies lower. In LDA its energies are single points with 18×18 k-points, which is finer than in most cases.", "PBEsol": 0.336, "LDA": 0.337}, {"member": "AlGaSe₃ (Se–Al–Se–Ga–Se from the bottom)", "note": "In r²SCAN+rVV10, r²SCAN, PBEsol and LDA another form lies lower. Its two polarities differ, and r²SCAN+rVV10's barrier back is 339 meV. In PBEsol and LDA its energies are single points with 18×18 k-points, which is finer than in most cases.", "r²SCAN+rVV10": 0.336, "r²SCAN": 0.335, "PBEsol": 0.355, "LDA": 0.355}], "agreement": {"margin": 0.01, "all methods": {"on_each_member's_sign": {"agree": 2, "disagree": 0}, "on_each_pair's_order": {"agree": 1, "disagree": 0}}, "LDA against PBEsol": {"on_each_member's_sign": {"agree": 2, "disagree": 0}, "on_each_pair's_order": {"agree": 1, "disagree": 0}, "mean_difference": 0.0005, "mean_absolute_difference_as_percent_of_the_mean_size": 0.1, "mean_absolute_difference_in_changes_between_members_as_percent_of_their_mean_size": 5.3}}}, {"quantity": "the gap, in eV", "methods_and_checks": ["Plane-wave PAW DFT in VASP, for free-standing layers with static nuclei, each in its method's own structure. Any values in HSE06 or the RPA are instead single points on the r²SCAN+rVV10 structures. Each layer's type of structure is assumed, and it may never have been made in that form. The cell is hexagonal, with 5 atoms. In the polar form the planes are stacked as AbBcA from the bottom, so that the lower metal is fourfold and the upper one sixfold, and reversal swaps those. The polar shift is the middle anion's height over the metals' mean. A metal counts as sixfold if its second distance to that anion is under 1.38 times its first, unless both metals' are over 1.3 times and they have slid over 0.3 of the lattice constant from the stacking AbCaB. The barrier is the top of the path over the polar form, with that form's lattice held. Polarisations, energies and gaps weren't checked against measurements. r²SCAN+rVV10's polar displacements are 21% off those measured in bulk crystals."], "members": [{"member": "AlGaSSe₂ (Se–Al–S–Ga–Se from the bottom)", "note": "In r²SCAN+rVV10 and r²SCAN it's unstable, and is left out. In r²SCAN+rVV10, r²SCAN, PBEsol and LDA another form lies lower. In LDA its energies are single points with 18×18 k-points, which is finer than in most cases.", "PBEsol": 1.293, "PBEsol with spin–orbit coupling": 1.157, "LDA": 1.221}, {"member": "AlGaSe₃ (Se–Al–Se–Ga–Se from the bottom)", "note": "In r²SCAN+rVV10, r²SCAN, PBEsol and LDA another form lies lower. Its two polarities differ, and r²SCAN+rVV10's barrier back is 339 meV. In PBEsol and LDA its energies are single points with 18×18 k-points, which is finer than in most cases.", "r²SCAN+rVV10": 1.425, "r²SCAN": 1.455, "PBEsol": 1.045, "PBEsol with spin–orbit coupling": 1.036, "LDA": 0.989, "HSE06": 1.864}], "agreement": {"margin": 0.02, "all methods": {"on_each_member's_sign": {"agree": 2, "disagree": 0}, "on_each_pair's_order": {"agree": 1, "disagree": 0}}, "PBEsol with spin–orbit coupling against PBEsol": {"on_each_member's_sign": {"agree": 2, "disagree": 0}, "on_each_pair's_order": {"agree": 1, "disagree": 0}, "mean_difference": -0.0725, "mean_absolute_difference_as_percent_of_the_mean_size": 6.2, "mean_absolute_difference_in_changes_between_members_as_percent_of_their_mean_size": 51.2}, "LDA against PBEsol": {"on_each_member's_sign": {"agree": 2, "disagree": 0}, "on_each_pair's_order": {"agree": 1, "disagree": 0}, "mean_difference": -0.064, "mean_absolute_difference_as_percent_of_the_mean_size": 5.5, "mean_absolute_difference_in_changes_between_members_as_percent_of_their_mean_size": 6.5}}}]}